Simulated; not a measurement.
{"formula": "Ba2CaGa3Sn4", "space_group": "P-4m2", "property": "optical response and colour of a metal", "method": {"name": "r²SCAN", "program": "dft", "known_error": "In our tests on 21 metals, its reflectance near 633 nm missed the measured one by 4 percentage points in the median, but by 19 to 28 in copper, TiN and AuAl₂, and in an earlier test by 38 in VN."}, "notes": ["The spectrum is that of independent particles, without local fields or spin–orbit coupling. The free electrons' damping isn't calculated, but taken as 0.1 eV. The transitions between bands are smeared by 0.1 eV, and their lifetimes, which would smooth peaks and dips, are left out.", "A reflectance is a flat surface's at normal incidence, and the colour is that of its mirror reflection in daylight. They and ε are means over polarisations. The film is free-standing and has that mean ε, and the sunlight is AM1.5G. The sphere is far smaller than the wavelength, and a value for a range is a mean over photon energy. The dip is the lowest clear local minimum from 390 to 750 nm, and its place is only rough.", "The lowest plasmon is taken as the first energy at which ε₁ rises through zero with an ε₂ under 2, or under 5 if that zero is sharp. The strongest peak of energy loss can lie far higher. Over 8 eV ε₁ often grazes zero, so the plasmon can be many eV wide, and another zero could have counted. Its energy hasn't been tested against measurement."], "values": {"unscreened_plasma_energy_of_free_electrons_eV": 3.81, "least_unscreened_plasma_energy_over_polarisations_eV": 3.42, "polarisation_of_plasmon_and_onset": "across c", "lowest_plasmon_eV": 11.24, "interband_onset_eV": null, "reflectance_percent": {"450 nm": 54, "550 nm": 56, "633 nm": 57, "650 nm": 57}, "permittivity_at_633_nm": {"ε1": -3.2, "ε2": 21}, "dip_in_reflectance": {"wavelength_nm": 480, "reflectance_percent": 52}, "interband_ε2": {"0.5 eV": 51, "0.75 eV": 36, "1 eV": 23, "1.25 eV": 21, "1.5 eV": 24, "2 eV": 20, "3 eV": 15, "5 eV": 5.4}, "plasmonic_quality_−ε1/ε2_at_633_nm": 0.15, "colour_CIELAB": {"L*": 80, "a*": 1, "b*": 2, "C*": 2}, "sunlight_absorbed_by_an_opaque_piece_percent": 41, "daylight_through_a_10_nm_film_percent": 24, "width_of_hyperbolic_range_eV": 0.0, "absorption_of_a_small_sphere_in_water_um2_per_um3": {"400 to 700 nm": 15, "700 to 1350 nm": 6.2}, "mean_interband_ε2_from_800_to_2500_nm": 29}, "structure": {"cell": {"a": 4.848, "c": 12.503}, "sites": [["Ba", "2g", 0, 0.5, 0.2658], ["Ca", "1a", 0, 0, 0], ["Ga", "1b", 0.5, 0.5, 0], ["Ga", "2g", 0, 0.5, 0.6252], ["Sn", "1c", 0.5, 0.5, 0.5], ["Sn", "1d", 0, 0, 0.5], ["Sn", "2g", 0, 0.5, 0.8482]], "relaxed_in": "r²SCAN", "starting_structure": "a calculated one from the Alexandria database"}, "ground_state": {"method": "r²SCAN", "program": "dft", "energy_above_hull_meV_per_atom": 136, "magnetic_order": "none"}, "notes_on_the_results": {"notes": ["The free electrons' plasma energy is 3.81 eV (4.0 across c and 3.4 along c). The plasmon is given for light polarised across c, where the crystal conducts best. That polarisation's ε₁ first rises through zero at 1.43 eV, but with an ε₂ of 17 that is too damped to count as a plasmon. The lowest zero that is sharp, or has little loss, is the plasmon at 11.24 eV.", "For light polarised across c, the ε₂ of the transitions between bands is already over 1 at 0.3 eV, the lowest energy that is looked at, so no onset is given. A clear window, in which it stays under 1 just above the plasmon, is looked for only where the plasmon lies under 5 eV.", "At 633 nm, by axis, ε is 1.5 + 19i across c and −13 + 26i along c. Depending on the polarisation, it reflects 51% across c and 68% along c, a contrast of 16 points by the unrounded values.", "The absorption of a small sphere of it in water has no strong, clear peak between 0.5 and 5 eV, but rises to 95 μm² per μm³ by 5 eV. The sphere's plasmon needs ε₁ near −3.5 and a small ε₂.", "From 1.66 eV to 2.15 eV, ε₁ is negative for one polarisation and positive for another, and that is the widest of several such stretches. But to count as hyperbolic it has to be larger in size than ε₂ in both, and no such range is 0.05 eV wide. Within that stretch it comes nearest at 1.88 eV, where ε is 2.0 + 18i across c and −13 + 30i along c."]}, "run_times": {"this_property": ["r²SCAN single point with independent-particle optics (10 atoms, 196 k-points, 98-point k-mesh for the optics, 160 bands, k·p interpolation between the k-points): 2.6 min on 4 vCPUs (Intel Xeon)."]}}